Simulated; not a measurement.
{"formula": "Na2TlYCl6", "space_group": "R-3", "property": "refractive index and optical absorption", "method": {"name": "r²SCAN+rVV10 by independent particles, moved to HSE06's gap, without excitons, local fields, phonons or spin–orbit coupling", "program": "dft", "known_error": "In our tests on 54 crystals with direct gaps over 1.2 eV, it missed the refractive index measured below the gap by 3% on average, while Abbe numbers were about a quarter too high, and absorption near the edge was often only half the measured."}, "notes": ["If p, d or f levels of Tl form a band edge, spin–orbit coupling mixes them, which can brighten a weak or forbidden transition, though not one that parity forbids.", "The onsets share the error of HSE06's gap. In our tests on ten halides of Tl or Pb, HSE06 without spin–orbit coupling missed the measured gap by 0.3 eV on average, either way.", "In our tests on five halides of Tl or Pb, HSE06's gap with the coupling was 0.4 to 1.0 eV narrower than the measured one.", "Coordinates of k are in the reciprocal axes of the conventional cell.", "The remaining notes are on the crystal's structure and ground state.", "The gap of a halide in r²SCAN+rVV10 is typically 25 to 35% too narrow, by our tests.", "With spin–orbit coupling a gap in r²SCAN+rVV10 is usually too narrow, so it needn't be nearer the real one than the gap without."], "caution": "Some of these results are doubtful; see the notes after them.", "structure": {"cell": {"a": 7.261, "c": 19.164}, "sites": [["Na", "6c", 0, 0, 0.3093], ["Tl", "3a", 0, 0, 0], ["Y", "3b", 0, 0, 0.5], ["Cl", "18f", 0.0236, 0.2995, 0.4164]], "relaxed_in": "r²SCAN+rVV10", "starting_structure": "a calculated one, made by putting other elements into a structure from the Materials Project or the Crystallography Open Database and relaxing it with the learned potential PET-OMat"}, "values": {"refractive_index_at_long_wavelengths": 1.72, "electronic_permittivity": 2.94, "refractive_index_at_589_nm": 1.75, "birefringence_at_long_wavelengths": 0.004, "birefringence_at_589_nm": 0.005, "abbe_number": 31, "onset_of_direct_absorption_at_1_per_μm_eV": 5.54, "onset_above_band_gap_eV": 0.1, "onset_of_direct_absorption_at_10_per_μm_eV": 5.61, "direct_absorption_at_589_nm_per_μm": 0, "efficiency_of_an_ideal_solar_cell_0.5_μm_thick_by_direct_absorption_percent": 0.0}, "ground_state": {"method": "r²SCAN+rVV10", "program": "dft", "energy_above_hull_meV_per_atom": 54, "magnetic_order": "none"}, "notes_on_the_results": {"notes": ["Every transition is moved up by 0.68 eV, which makes the least direct gap 5.52 eV, as in HSE06. The band gap in HSE06 is 5.44 eV, and without phonons nothing is absorbed between the two.", "The transition across r²SCAN+rVV10's least direct gap, at the zone-boundary point k = (0, 0, 1.5), is weak: its Kane energy 2|p|²/m is 0.37 eV, as a mean over polarisations (0.00 across c and 1.1 along c). The first transition at that point whose mean Kane energy is 1 eV or more lies 0.08 eV higher. But absorption is strong just above that gap, so the transition across the least direct gap doesn't describe the edge.", "Up to 13 eV, the mean ε₂, smoothed by 0.1 eV, has peaks of 2.5 at 5.8 eV, 5.8 at 6.9 eV and 3.4 at 10.3 eV.", "Spin–orbit coupling, which is left out, narrows the least direct gap by 0.42 eV, and may move the onsets by as much."]}, "run_times": {"this_property": ["HSE06 single point with band energies (10 atoms, 25 k-points, bands at 3 k-points): 20 s on 16 vCPUs (Intel Xeon).", "r²SCAN+rVV10 single point with independent-particle optics (10 atoms, 4×4×4 k-mesh, 99 bands, k·p interpolation between the k-points): 39 s on 4 vCPUs (Intel Xeon).", "r²SCAN+rVV10 single point with independent-particle optics (10 atoms, 4×4×4 k-mesh, 1 k-point for the optics, 34 empty bands): 33 s on 4 vCPUs (Intel Xeon).", "Together these used 10 vCPU-minutes."]}}